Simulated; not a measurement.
{"step": "Ni(CH3CH(CH3)NC(CH3)NC(CH3)CH3)(iPr-amd)* → Ni(iPr-amd)* + CH3CH(CH3)NC(CH3)NC(CH3)CH3*", "abbreviations": {"iPr-amd": "N,N'-diisopropylacetamidinate, C8H17N2"}, "face": "NiAl(110)", "about": "Part of a network of reactions for the thermal atomic layer deposition of NiAl on itself. The slab was cut from the crystal at rev-vdW-DF2's lattice (a = 2.881 Å), and is 6.2 Å thick, with its lowest 50% of atoms held and Al and Ni outermost. In rev-vdW-DF2 it had the lowest surface energy of 8 endings of 5 low-index faces that aren't polar, each in its smallest cell, at chemical potentials midway between those of the film's equilibria with its two neighbouring solids. In rev-vdW-DF2's tests of this slab with Cl, CO and an adatom, a finer k-mesh than the energies' moved an energy of adsorption by up to 0.02 eV (1.2%), a wider cell (where the site was the same) by 0.01 eV (1.1%), and more held layers by 0.04 eV (2.9%), where the percentages are of those energies' mean size.", "method": "Plane-wave PAW DFT in our DFT code. rev-vdW-DF2 made the structures and vibrations, from starts that learned potentials proposed, and r²SCAN+rVV10, optB88-vdW and RPBE are single points on those structures. optB88-vdW is close kin to rev-vdW-DF2, so their agreement shows little, and RPBE has no dispersion, so it binds large fragments too weakly. A star marks what is adsorbed. Each fragment is alone in its cell on a clean face, where a film that grows is crowded and rough. Energies are electronic, with no zero-point energy unless they say so. The slab is Al56Ni56, with its lowest 56 atoms held, in a cell of 1.64 nm² by 25 Å, with a dipole correction. Its k-mesh is 2×2 shifted for structures and 3×3 for energies, which are extrapolated from a Gaussian smearing of 0.2 eV. Each energy had a search for lower electronic states. rev-vdW-DF2's also tested for a magnet, and the other methods have spin only where it found one. Wavenumbers are with the slab held still, so by the reduced mass the stretch of a bond to one of its atoms is too low, by up to about half where that atom is much the lighter. Reactants and products are each at their lowest found, and apart, from runs that aren't among those timed here. Atoms count as bonded within 1.22 times the sum of their covalent radii plus 0.1 Å, and hollows of different stacking aren't told apart.", "search": "The learned potential PET-MAD began 32 scans, and refined the lowest, which it also tried at 24 other places. Another learned potential climbed from 32 copies of the lowest tops. DFT tried 4 of the lowest paths, and a lower one may exist. Moves between sites and conformers are taken to be faster than the step. One calculator jumped between all these structures, which is the likely cause of any warning on its trajectory's energy.", "known_errors": ["Against 15 barriers of small molecules on Ru, Rh, Ir and NiAl, derived from measurements (three are those of functionals that match molecular beams, one of them RPBE), the mean absolute error was 0.41 eV (46% of the mean size) in rev-vdW-DF2, 0.50 (55%) in r²SCAN+rVV10, 0.35 (39%) in optB88-vdW and 0.16 (18%) in RPBE. On average rev-vdW-DF2 put the 7 from the gas 0.56 eV (77%) too low, the 5 splittings on the surface 0.29 eV (31%) too low and the 3 recombinations 0.28 eV (22%) too high. In rev-vdW-DF2, 29 differences between them of over 0.2 eV (0.87 on average) were 58% off, and 86% had the right sign. So rev-vdW-DF2 missed our pass mark (0.2 eV and 25%, with differences under 50% off and 85% right in sign). RPBE met it. Trends between faces are barely tested. No measured case had a halogen, a precursor or a large ligand, or was on Mo or a silicide.", "In all 26 whole reactions that were checked against tabulated enthalpies (of metal halides, carbonyls and RuO₄), all four methods put the way from the gaseous precursor to the film too far uphill, by a mean 1.6 to 1.9 eV a molecule (47% to 57% of the mean size). Their spread doesn't show this error, and how it's shared among the steps is unknown.", "A random 162 steps were searched again on PET-MAD alone, about three times as hard and from another seed. In rev-vdW-DF2 its top was over 0.1 eV lower (about 14% of a typical barrier) in 24, and that much higher in 11. Only 10 of the lower ones were converged saddles that lead to the products, and those were at most 0.5 eV lower.", "As a test of the program alone, VASP made r²SCAN+rVV10 single points on the same structures for 1099 steps of smaller fragments without spin. Its barriers differed from our DFT code's by a mean 0.004 eV (0.6% of their mean size), and by at most 0.03."], "outcome": "The top is a saddle that was converged on DFT's forces, with a negative curvature along its mode. DFT relaxations from its two sides gave the structures before and after it. Those could stop at 0.05 eV/Å, so either may be a shelf and no true minimum.", "top_above_the_reactants_eV": {"rev-vdW-DF2": 0.95, "r²SCAN+rVV10": 1.06, "optB88-vdW": 0.88, "RPBE": 0.64, "range": "0.42 eV, 48% of their mean size (0.18 eV without RPBE)"}, "reaction_energy_eV": {"rev-vdW-DF2": -0.28, "r²SCAN+rVV10": -0.3, "optB88-vdW": -0.24, "RPBE": -1.12, "range": "0.88 eV, 181% of their mean size (0.06 eV without RPBE)", "signs": "agree"}, "rates": {"about": "By transition-state theory, at kT/h over the highest in free energy of the top and the two sides, with no tunnelling, diffusion or count of equivalent paths. Where two fragments meet, a constant is per site, and is to be multiplied by both coverages. The adsorbate's atoms vibrate harmonically on a rigid slab, with imaginary modes and those under 50 cm⁻¹ raised to that, which understates the entropy of what is loosely bound.", "°C": [200, 300, 400], "forward": {"rev-vdW-DF2_zero_point_change_to_the_top_eV": -0.07, "rev-vdW-DF2_prefactor_over_the_top_at_300_°C_per_s": "1.6e+14", "log10_rate_constant_per_s": {"rev-vdW-DF2": [4.7, 6.4, 7.6], "r²SCAN+rVV10": [3.5, 5.5, 6.8], "optB88-vdW": [5.4, 7.0, 8.1], "RPBE": [8.0, 9.1, 10.0], "range": [4.5, 3.6, 3.2], "range_without_RPBE": [1.9, 1.5, 1.3]}}, "backward": {"rev-vdW-DF2_zero_point_change_to_the_top_eV": -0.07, "rev-vdW-DF2_prefactor_over_the_top_at_300_°C_per_s": "1.0e+13", "log10_rate_constant_per_s": {"rev-vdW-DF2": [0.6, 2.8, 4.4], "r²SCAN+rVV10": [-0.8, 1.7, 3.4], "optB88-vdW": [1.7, 3.7, 5.1], "RPBE": [-5.0, -1.8, 0.4], "range": [6.7, 5.5, 4.7], "range_without_RPBE": [2.5, 2.0, 1.7]}}}, "in_rev-vdW-DF2": {"apart": {"Ni(CH3CH(CH3)NC(CH3)NC(CH3)CH3)(iPr-amd)*": "Ni to 2 Al and 2 Ni; C to 1 Al; N to 1 Ni (×2); N to 1 Al (×2)", "Ni(iPr-amd)*": "Ni to 2 Al and 2 Ni; N to 1 Al", "CH3CH(CH3)NC(CH3)NC(CH3)CH3*": "C to 1 Ni; N to 1 Al and 1 Ni; N to 1 Al"}, "along_the_path": {"before": {"eV_against_the_top_on_the_structures_mesh": -0.33, "parting_Ni1–N17_Å": 1.96, "bonded": "Ni to 2 Al and 2 Ni; N to 1 Al (×4); C to 1 Al and 1 Ni"}, "top": {"eV_against_the_top_on_the_structures_mesh": 0.0, "parting_Ni1–N17_Å": 2.67, "bonded": "Ni to 2 Al and 2 Ni; N to 1 Al (×4); C to 1 Ni"}, "after": {"eV_against_the_top_on_the_structures_mesh": -0.3, "parting_Ni1–N17_Å": 3.44, "bonded": "Ni to 2 Al and 2 Ni; N to 1 Al (×3); C to 1 Ni; N to 1 Al and 1 Ni"}}, "at_the_top": {"bonds_to_the_slab_Å": {"Ni1–Ni(s)": [2.35, 2.46], "Ni1–Al(s)": [2.4, 2.58], "N11–Al(s)": [2.02], "C12–Ni(s)": [2.06], "N17–Al(s)": [1.88], "N33–Al(s)": [2.01], "N44–Al(s)": [2.08]}, "own_bonds_Å": {"C2–C6": 1.51, "C6–C7": 1.5, "C6–N11": 1.3, "N11–C12": 1.5, "C12–C13": 1.53, "C12–N17": 1.47, "N17–C18": 1.48, "C18–C20": 1.53, "C18–C24": 1.54, "C28–C32": 1.51, "C32–N33": 1.32, "N33–C34": 1.49, "C34–C36": 1.53, "C34–C40": 1.53, "Ni1–N44": 1.99, "C32–N44": 1.39, "N44–C45": 1.51, "C45–C47": 1.53, "C45–C51": 1.53}, "bader_charge_e": -2.17, "bader_charges_e": {"Ni1": -0.08, "C2": 0.01, "C6": 0.63, "C7": -0.01, "N11": -1.32, "C12": 0.41, "C13": 0.03, "N17": -1.27, "C18": 0.34, "C20": 0.02, "C24": 0.01, "C28": 0.02, "C32": 0.95, "N33": -1.31, "C34": 0.32, "C36": 0.02, "C40": 0.02, "N44": -1.24, "C45": 0.29, "C47": 0.01, "C51": 0.01}, "work_function_eV": {"clean": 4.87, "with_it": 3.32}, "d_band_centre_of_the_bonded_atoms_when_clean_eV": -1.54, "largest_move_of_a_slab_atom_Å": 0.28, "wavenumbers_cm-1": "66i 27 39 53 59 65 71 72 91 97 107 111 122 127 131 138 143 151 154 168 173 180 205 207 209 217 221 227 231 250 257 260 268 283 309 320 326 336 355 386 394 405 412 421 423 428 437 468 502 523 564 565 616 674 694 750 753 779 784 828 839 855 888 896 897 900 903 909 928 936 947 956 978 997 1005 1012 1043 1045 1067 1070 1085 1101 1106 1117 1126 1128 1141 1146 1160 1220 1257 1277 1278 1302 1325 1330 1337 1339 1340 1342 1344 1346 1350 1355 1361 1364 1383 1400 1408 1413 1416 1418 1420 1422 1425 1427 1428 1434 1438 1440 1442 1449 1449 1450 1453 1457 1459 1489 1563 2703 2730 2804 2892 2918 2921 2923 2930 2932 2939 2939 2951 2956 2982 2985 2985 2986 2988 2993 2997 2999 3000 3002 3006 3007 3010 3013 3014 3019 3019 3039 3066 3119", "structure_Å": "Ni1 0.00 0.00 1.55; C2 4.86 -0.97 4.27; H3 4.10 -1.22 5.02; H4 5.59 -0.30 4.75; H5 5.38 -1.90 3.98; C6 4.25 -0.26 3.08; C7 4.44 1.22 3.12; H8 5.51 1.49 3.01; H9 3.87 1.75 2.34; H10 4.12 1.59 4.11; N11 3.61 -0.79 2.08; C12 3.10 -2.18 1.86; C13 3.63 -3.27 2.79; H14 4.72 -3.38 2.70; H15 3.39 -3.10 3.86; H16 3.18 -4.23 2.50; N17 1.63 -2.09 1.84; C18 0.78 -2.26 3.04; H19 -0.21 -1.88 2.68; C20 1.19 -1.40 4.24; H21 1.37 -0.35 3.95; H22 0.38 -1.41 4.99; H23 2.09 -1.79 4.73; C24 0.53 -3.71 3.46; H25 -0.32 -3.76 4.15; H26 1.40 -4.15 3.97; H27 0.30 -4.34 2.58; C28 -2.07 0.31 4.40; H29 -1.76 -0.72 4.61; H30 -3.00 0.49 4.94; H31 -1.30 0.97 4.79; C32 -2.25 0.47 2.90; N33 -3.20 -0.17 2.26; C34 -4.14 -1.12 2.93; H35 -4.64 -1.60 2.07; C36 -3.51 -2.30 3.68; H37 -4.23 -3.13 3.66; H38 -3.29 -2.08 4.73; H39 -2.60 -2.64 3.17; C40 -5.25 -0.40 3.69; H41 -5.71 0.37 3.06; H42 -4.91 0.06 4.63; H43 -6.03 -1.14 3.95; N44 -1.36 1.29 2.22; C45 -0.88 2.55 2.87; H46 -0.63 3.20 2.00; C47 0.42 2.45 3.67; H48 0.33 1.90 4.62; H49 0.77 3.47 3.91; H50 1.20 1.97 3.06; C51 -2.01 3.32 3.57; H52 -1.67 4.35 3.76; H53 -2.89 3.37 2.92; H54 -2.31 2.88 4.54; Al(s) -1.23 1.52 0.15; Al(s) 1.10 -1.80 0.05; Ni(s) 1.29 0.81 -0.25; Ni(s) -1.27 -1.07 -0.26; Al(s) 3.54 -0.09 0.18; Ni(s) 3.60 -2.65 -0.08; Al(s) -3.53 -0.13 0.28"}}, "run_times": ["a search for a fragment's poses with the learned potential PET-MAD (166 atoms): 2,721 s on 16 vCPUs (AMD EPYC).", "a search for a step's saddles with the learned potential PET-MAD (166 atoms): 2,911 s on 16 vCPUs (AMD EPYC).", "rev-vdW-DF2 search for a saddle and its ends in our DFT code, with the learned potential PET-MAD choosing the steps, 3 runs (166 atoms): 1,593 to 2,921 s each on 16 vCPUs (AMD EPYC).", "rev-vdW-DF2 relaxation of a slab in our DFT code (112 atoms): 39 s on 16 vCPUs (AMD EPYC).", "rev-vdW-DF2 single point on a slab in our DFT code, with a search for lower electronic states, 3 runs (112 to 166 atoms): 30 to 594 s each on 16 vCPUs (AMD EPYC).", "r²SCAN+rVV10 single point on a slab in our DFT code, with a search for lower electronic states, 2 runs (112 to 166 atoms): 181 to 279 s each on 16 vCPUs (AMD EPYC).", "optB88-vdW single point on a slab in our DFT code, with a search for lower electronic states, 2 runs (112 to 166 atoms): 49 to 86 s each on 16 vCPUs (AMD EPYC).", "RPBE single point on a slab in our DFT code, with a search for lower electronic states, 2 runs (112 to 166 atoms): 39 to 96 s each on 16 vCPUs (AMD EPYC).", "searches for saddles and their ends with a learned potential, and not DFT (166 atoms): 42 s on one shared H100.", "rev-vdW-DF2 relaxation of a held top in our DFT code, with the learned potential PET-MAD choosing the steps (166 atoms): 188 s on 16 vCPUs (AMD EPYC).", "rev-vdW-DF2 force constants of an adsorbate by finite differences in our DFT code, 9 runs (166 atoms): 945 to 1,667 s each on 16 vCPUs (AMD EPYC)."]}